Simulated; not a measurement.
{"formula": "ScSI", "space_group": "Pmmn", "property": "relaxed structure and ground state", "method": {"name": "r²SCAN+rVV10", "program": "dft", "spin_orbit_shift_from": {"band gap": "r²SCAN+rVV10+SOC", "formation energy": "r²SCAN+rVV10+SOC"}, "in_general": "The crystal is relaxed with density functional theory in a plane-wave PAW code, using r²SCAN+rVV10, with spin. That is r²SCAN, a meta-GGA functional, with the nonlocal rVV10 term for dispersion forces. DFT starts from a learned potential's guess (PET-MAD or PET-OMat) where that lies near the starting structure, and from the starting structure too where the guess goes far. A few collinear magnetic orders are tried wherever a moment survives, and the relaxation keeps the starting symmetry unless such an order lowers it. All this is at 0 K, for perfectly ordered crystals, without zero-point energy, spin–orbit coupling or a Hubbard U."}, "structure": {"origin_choice": 2, "cell": {"a": 3.901, "b": 5.07, "c": 8.939}, "sites": [["Sc", "2a", 0.25, 0.25, 0.1122], ["S", "2b", 0.25, 0.75, 0.0767], ["I", "2b", 0.25, 0.75, 0.6512]], "relaxed_in": "r²SCAN+rVV10", "starting_structure": "a calculated one, made by putting other elements into a structure from the Materials Project or the Crystallography Open Database and relaxing it with the learned potential PET-OMat", "before_relaxation": {"space_group": "Pmmn", "origin_choice": 2, "cell": {"a": 3.927, "b": 5.105, "c": 10.147}, "sites": [["Sc", "2a", 0.25, 0.25, 0.0992], ["S", "2b", 0.25, 0.75, 0.0671], ["I", "2b", 0.25, 0.75, 0.6909]]}}, "values": {"volume_Å3_per_atom": 29.47, "density_g_per_cm3": 3.83, "formation_energy_eV_per_atom": -1.88, "cohesive_energy_eV_per_atom": 4.79, "band_gap_eV": 1.99, "least_direct_gap_eV": 2.04, "formation_energy_with_spin_orbit_eV_per_atom": -1.872, "band_gap_with_spin_orbit_eV": 1.84, "magnetic_order": "none"}, "notes_on_the_results": {"notes": ["Relaxed ScSI: space group Pmmn, 6 atoms in the primitive cell, 29.47 Å³ per atom, 3.83 g/cm³", "Neighbours: Sc has 4 S (2 at 2.55 and 2 at 2.58 Å) and 2 I at 2.88 Å [ScS₄I₂ octahedron, angles 85 to 98°]. S has 4 Sc (2 at 2.55 and 2 at 2.58 Å). I has 2 Sc at 2.88 Å (85° apart). The shortest Sc–Sc distance is 3.78 Å.", "The strongest bonds, judged by their lengths, form layers, and the shortest contact between those is I–I at 4.19 Å.", "DFT ends in this structure both from the starting structure and from a learned potential's guess.", "Formation energy: −1.880 eV per atom, from hcp Sc (space group P6_3/mmc, ferromagnetic in r²SCAN+rVV10, unlike the real metal; the moments lower it by about 40 meV per atom), orthorhombic S₈ (space group Fddd) and solid I₂ (space group Cmce).", "Magnetism: no moments survive from a start with parallel spins.", "Band gap (r²SCAN+rVV10): 1.99 eV, indirect, from Γ to a point near k = (0.17, 0, 0.5). The least direct gap is 2.04 eV, at Γ. Here k is in the reciprocal axes of the conventional cell.", "Band gap in r²SCAN+rVV10, with spin–orbit coupling: 1.84 eV, against 1.99 eV without it. With it the least direct gap is 1.89 eV.", "In r²SCAN+rVV10 the coupling raises the formation energy by 0.008 eV per atom, to −1.872."]}, "run_times": {"this_calculation": ["r²SCAN+rVV10 single point, 3 runs (6 atoms): from 5 s (48 k-points, spin-polarised) to 7 s (36 k-points) on 4 vCPUs, summing to 18 s.", "r²SCAN+rVV10 relaxation, 4 runs (6 atoms): from 10 s (36 k-points, 3 steps) to 21 s (48 k-points, 7 steps) on 4 vCPUs, summing to 65 s.", "r²SCAN+rVV10 single point with band energies, 3 runs (6 atoms, 60 k-points): from 7 s (bands at 55 k-points) to 11 s (bands at 85 k-points) on 4 vCPUs, summing to 28 s.", "r²SCAN+rVV10+SOC single point with band energies (6 atoms, 36 k-points, bands at 14 k-points): 16 s on 4 vCPUs (Intel Xeon Platinum 8259CL).", "r²SCAN+rVV10+SOC single point with band energies (6 atoms, 36 k-points, with a search for the band edges over many further k-points): 7 s on 16 vCPUs (Intel Xeon).", "Together these used 10 vCPU-minutes."]}}